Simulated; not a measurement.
{"formula": "Rb2PrDyTe4", "space_group": "P2/m", "property": "band gap", "method": {"name": "HSE06, without phonons or spin–orbit coupling, but for the values that name the coupling", "program": "our DFT code", "known_error": "In our tests on six semiconductors with 4f electrons in the core, HSE06's gap was narrower than the measured one, mostly an edge of absorption, by 0.35 eV on average and by up to 0.6."}, "notes": ["Real 4f levels can lie within the gap, and absorb light below it.", "Coordinates of k are in the reciprocal axes of the conventional cell.", "The remaining notes are on the crystal's structure and ground state.", "Pr and Dy are calculated as trivalent, with their 4f electrons held in the core, so those moments and levels are left out. Their PAW files are pslibrary's, regenerated with an added f projector that was set by agreement with VASP.", "The ground state's values with spin–orbit coupling are our DFT code's without it, plus the changes that VASP finds in r²SCAN, since our DFT code can't add it with our PAW files that hold 4f electrons in the core."], "caution": "The crystal's structure or ground state is in some doubt; see the notes after the results.", "values": {"band_gap_eV": 1.89, "gap_type": "direct", "valence_top_at": "Γ", "conduction_bottom_at": "Γ", "least_direct_gap_eV": 1.89, "band_gap_with_spin_orbit_eV": 1.6, "least_direct_gap_with_spin_orbit_eV": 1.6}, "structure": {"cell": {"a": 7.901, "b": 4.557, "c": 8.846, "beta": 107.29}, "sites": [["Rb", "1a", 0, 0, 0], ["Rb", "1e", 0.5, 0.5, 0], ["Pr", "1f", 0, 0.5, 0.5], ["Dy", "1g", 0.5, 0, 0.5], ["Te", "2m", 0.2446, 0, 0.7076], ["Te", "2n", 0.274, 0.5, 0.2967]], "relaxed_in": "r²SCAN+rVV10", "starting_structure": "a calculated one from the Alexandria database"}, "ground_state": {"method": "r²SCAN+rVV10", "program": "our DFT code", "energy_above_hull_meV_per_atom": 5, "band_gap_eV": 1.53, "band_gap_with_spin_orbit_eV": 1.23, "magnetic_order_without_4f_moments": "none"}, "notes_on_the_results": {"notes": ["The conduction bands are as low at the zone-boundary point k = (0.5, 0.5, −0.5), to within 0.01 eV.", "The gap with spin–orbit coupling is HSE06's, less the 0.29 eV that the coupling takes from the gap in VASP's r²SCAN on this structure. That is only an estimate, and may be too wide, since VASP's band edges weren't searched for. The least direct gap with it is estimated in the same way. The coupling can't be added in our DFT code, since our PAW files with 4f electrons in the core are only scalar-relativistic.", "The remaining notes are on the crystal's structure and ground state.", "The ground state's band edges weren't searched for again with spin–orbit coupling, so its gap with that may be too wide."]}, "run_times": {"this_property": ["Our DFT code, HSE06 single point with band energies (8 atoms, 45 k-points, bands at 4 k-points): 3.4 min on 16 vCPUs (Intel Xeon)."]}}